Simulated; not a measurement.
{"material": "amorphous Si₀.₈Ge₀.₂O₂ on GaN", "family": "amorphous insulators on GaN and silicon carbide", "design": {"channel": "GaN", "host": "Si", "guest": "Ge", "share": 0.2, "nitrogen": 0}, "what": "one periodic stack of amorphous Si₀.₈Ge₀.₂O₂ and GaN(0001), with two interfaces", "formula": "Ga120Ge8H18N120O89Si32", "method": "Quenched from the melt with the learned potential PET-MAD, and partly relaxed in r²SCAN with the channel's inner planes held. The barriers use this stack's line-up, HSE06 edges for the channel, and dielectric-dependent PBE0 edges for the vibrating glass. The channel is two mirrored halves, whose backs are capped with hydrogen and face each other across a gap.", "check_against_measurements": {"summary": "Barriers for holes were compared with 18 photoemission values from three groups, mostly of simple oxides on GaN. A change of insulator within one group's values was 0.63 eV off, against 1.03 eV for predicting no change, but among the metal oxides alone it was hardly better than predicting no change. Barriers for electrons failed the same check (1.6 eV off, no better than no change), and oxynitrides, the interface's own dipole and the other properties are unchecked.", "properties": {"barrier for holes": {"bar": "missed, with an error in a change of 0.63 eV, where 0.5 was allowed and predicting no change gives 1.03", "least_change_taken_as_resolved": "0.65 eV"}}, "failed": {"barrier for electrons": "an error in a change of 1.63 eV, against a bar of 0.50 and 1.60 for predicting no change"}}, "known_limit": "Against 12 measured cases on GaN and SiC, ten of this method's conduction edges were within about 0.8 eV, as often high as low. MgO's was about 3 eV too low, and that of an oxide of Al and Ti 1.5 eV too high. So a change in the barrier for electrons between insulators was no better than predicting none.", "caveats": ["By our own rule, a cell is partly crystallised if its cations' strongest Bragg peak is over half a perfect crystal's. Glassy ones have 0.15 to 0.4 of it, and some lie between.", "The hybrid's gaps of these glasses can miss those of real films by about 2 eV either way. Silica's is 9.9 eV against a measured 8.9 (Afanas'ev and Stesmans, 2000), and MgO's barriers on GaN are 2.3 eV for holes and 0.1 for electrons, against a measured 1.2 and 2.8 (Supardan and colleagues, 2019)."], "against_photoemission": "This very pair wasn't compared. In the check's SiO₂ on GaN, the barrier for holes is within 0.1 eV of the median of 2 series of measurements (whose values span 1.2 eV). This design may miss by another amount.", "quench_ps": 13.8, "partly_crystallised": false, "strongest_bragg_peak_of_the_cations": 0.208, "barriers_ev": {"electrons": 2.876, "holes": 2.86}, "r2scan_gap_at_one_k_point_ev": 2.421, "largest_force_left_ev_angstrom": 0.111, "structure_from_learned_potential": {"lattice_angstrom": [[9.567, 5.524, 0.0], [-9.567, 5.524, 0.0], [0.0, 0.0, 47.707]], "sites_fractional": [["Ga", 0.0063, 0.5007, 0.5866], ["Ga", 0.1764, 0.8345, 0.59], ["Ga", 0.9967, 0.9969, 0.5887], ["Ga", 0.1694, 0.3357, 0.5864], ["Ga", 0.3349, 0.6685, 0.5873], ["Ga", 0.3381, 0.1725, 0.5865], ["Ga", 0.5023, 0.5056, 0.5872], ["Ga", 0.6682, 0.8374, 0.5876], ["Ga", 0.5203, 0.0061, 0.5913], ["Ga", 0.6621, 0.3289, 0.5864], ["Ga", 0.8317, 0.6655, 0.5884], ["Ga", 0.8393, 0.1729, 0.5865], ["N", 0.1697, 0.6704, 0.5734], ["N", 0.345, 0.0067, 0.5774], ["N", 0.1677, 0.1657, 0.5757], ["N", 0.3348, 0.5002, 0.5737], ["N", 0.5004, 0.8335, 0.5746], ["N", 0.4987, 0.3381, 0.5735], ["N", 0.671, 0.6677, 0.5733], ["N", 0.836, 0.0024, 0.5742], ["N", 0.672, 0.1699, 0.573], ["N", 0.8338, 0.499, 0.5765], ["N", 0.0035, 0.8304, 0.5768], ["N", 0.0066, 0.3357, 0.5728], ["Ga", 0.1675, 0.6675, 0.5334], ["Ga", 0.3358, 0.0004, 0.5349], ["Ga", 0.1665, 0.1665, 0.5337], ["Ga", 0.3338, 0.5004, 0.5333], ["Ga", 0.5, 0.8335, 0.534], ["Ga", 0.4997, 0.3344, 0.5331], ["Ga", 0.6673, 0.6668, 0.5333], ["Ga", 0.8334, 0.0, 0.5337], ["Ga", 0.6666, 0.166, 0.5332], ["Ga", 0.8334, 0.5, 0.5342], ["Ga", 0.0007, 0.8325, 0.5346], ["Ga", 0.0005, 0.3333, 0.5328], ["N", 0.0, 0.5, 0.5203], ["N", 0.1667, 0.8333, 0.5203], ["N", 0.0, 0.0, 0.5203], ["N", 0.1667, 0.3333, 0.5203], ["N", 0.3333, 0.6667, 0.5203], ["N", 0.3333, 0.1667, 0.5203], ["N", 0.5, 0.5, 0.5203], ["N", 0.6667, 0.8333, 0.5203], ["N", 0.5, 0.0, 0.5203], ["N", 0.6667, 0.3333, 0.5203], ["N", 0.8333, 0.6667, 0.5203], ["N", 0.8333, 0.1667, 0.5203], ["Ga", 0.0, 0.5, 0.4792], ["Ga", 0.1667, 0.8333, 0.4792], ["Ga", 0.0, 0.0, 0.4792], ["Ga", 0.1667, 0.3333, 0.4792], ["Ga", 0.3333, 0.6667, 0.4792], ["Ga", 0.3333, 0.1667, 0.4792], ["Ga", 0.5, 0.5, 0.4792], ["Ga", 0.6667, 0.8333, 0.4792], ["Ga", 0.5, 0.0, 0.4792], ["Ga", 0.6667, 0.3333, 0.4792], ["Ga", 0.8333, 0.6667, 0.4792], ["Ga", 0.8333, 0.1667, 0.4792], ["N", 0.1667, 0.6667, 0.4658], ["N", 0.3333, 1.0, 0.4658], ["N", 0.1667, 0.1667, 0.4658], ["N", 0.3333, 0.5, 0.4658], ["N", 0.5, 0.8333, 0.4658], ["N", 0.5, 0.3333, 0.4658], ["N", 0.6667, 0.6667, 0.4658], ["N", 0.8333, 1.0, 0.4658], ["N", 0.6667, 0.1667, 0.4658], ["N", 0.8333, 0.5, 0.4658], ["N", 0.0, 0.8333, 0.4658], ["N", 1.0, 0.3333, 0.4658], ["Ga", 0.1667, 0.6667, 0.4248], ["Ga", 0.3333, 1.0, 0.4248], ["Ga", 0.1667, 0.1667, 0.4248], ["Ga", 0.3333, 0.5, 0.4248], ["Ga", 0.5, 0.8333, 0.4248], ["Ga", 0.5, 0.3333, 0.4248], ["Ga", 0.6667, 0.6667, 0.4248], ["Ga", 0.8333, 1.0, 0.4248], ["Ga", 0.6667, 0.1667, 0.4248], ["Ga", 0.8333, 0.5, 0.4248], ["Ga", 0.0, 0.8333, 0.4248], ["Ga", 1.0, 0.3333, 0.4248], ["N", 0.0, 0.5, 0.4114], ["N", 0.1667, 0.8333, 0.4114], ["N", 0.0, 0.0, 0.4114], ["N", 0.1667, 0.3333, 0.4114], ["N", 0.3333, 0.6667, 0.4114], ["N", 0.3333, 0.1667, 0.4114], ["N", 0.5, 0.5, 0.4114], ["N", 0.6667, 0.8333, 0.4114], ["N", 0.5, 0.0, 0.4114], ["N", 0.6667, 0.3333, 0.4114], ["N", 0.8333, 0.6667, 0.4114], ["N", 0.8333, 0.1667, 0.4114], ["Ga", 0.0, 0.5, 0.3704], ["Ga", 0.1667, 0.8333, 0.3704], ["Ga", 0.0, 0.0, 0.3704], ["Ga", 0.1667, 0.3333, 0.3704], ["Ga", 0.3333, 0.6667, 0.3704], ["Ga", 0.3333, 0.1667, 0.3704], ["Ga", 0.5, 0.5, 0.3704], ["Ga", 0.6667, 0.8333, 0.3704], ["Ga", 0.5, 0.0, 0.3704], ["Ga", 0.6667, 0.3333, 0.3704], ["Ga", 0.8333, 0.6667, 0.3704], ["Ga", 0.8333, 0.1667, 0.3704], ["N", 0.1667, 0.6667, 0.3569], ["N", 0.3333, 1.0, 0.3569], ["N", 0.1667, 0.1667, 0.3569], ["N", 0.3333, 0.5, 0.3569], ["N", 0.5, 0.8333, 0.3569], ["N", 0.5, 0.3333, 0.3569], ["N", 0.6667, 0.6667, 0.3569], ["N", 0.8333, 1.0, 0.3569], ["N", 0.6667, 0.1667, 0.3569], ["N", 0.8333, 0.5, 0.3569], ["N", 0.0, 0.8333, 0.3569], ["N", 1.0, 0.3333, 0.3569], ["H", 0.3333, 1.0, 0.3356], ["H", 0.1667, 0.1667, 0.3356], ["H", 0.3333, 0.5, 0.3356], ["H", 0.5, 0.8333, 0.3356], ["H", 0.6667, 0.6667, 0.3356], ["H", 0.6667, 0.1667, 0.3356], ["H", 0.8333, 0.5, 0.3356], ["H", 0.0, 0.8333, 0.3356], ["H", 1.0, 0.3333, 0.3356], ["Ga", 0.002, 0.5104, 0.0013], ["Ga", 0.1753, 0.8431, 0.9963], ["Ga", 0.0067, 0.0026, 0.999], ["Ga", 0.1625, 0.3305, 0.9958], ["Ga", 0.3271, 0.6692, 0.0018], ["Ga", 0.3436, 0.1726, 0.9989], ["Ga", 0.5019, 0.5102, 0.9989], ["Ga", 0.6683, 0.8442, 0.0008], ["Ga", 0.5098, 0.9991, 0.0025], ["Ga", 0.6754, 0.3415, 0.9986], ["Ga", 0.8404, 0.6734, 0.0034], ["Ga", 0.831, 0.1705, 0.0045], ["N", 0.165, 0.6752, 0.0146], ["N", 0.3435, 0.0043, 0.0129], ["N", 0.1725, 0.1709, 0.0116], ["N", 0.3267, 0.4983, 0.0117], ["N", 0.4986, 0.828, 0.0156], ["N", 0.5082, 0.345, 0.0118], ["N", 0.669, 0.6759, 0.0132], ["N", 0.8379, 0.0059, 0.0131], ["N", 0.6673, 0.1727, 0.0148], ["N", 0.834, 0.5039, 0.0151], ["N", 0.0108, 0.8417, 0.0142], ["N", 0.001, 0.3371, 0.0124], ["Ga", 0.1661, 0.6689, 0.0546], ["Ga", 0.3333, 0.9995, 0.0538], ["Ga", 0.1677, 0.1675, 0.0532], ["Ga", 0.3319, 0.499, 0.0534], ["Ga", 0.4997, 0.8322, 0.0556], ["Ga", 0.5016, 0.3351, 0.0534], ["Ga", 0.6664, 0.6674, 0.0543], ["Ga", 0.8344, 0.9996, 0.0547], ["Ga", 0.666, 0.168, 0.0554], ["Ga", 0.8331, 0.4998, 0.055], ["Ga", 0.0031, 0.835, 0.0543], ["Ga", 0.002, 0.3351, 0.0542], ["N", 0.0, 0.5, 0.0679], ["N", 0.1667, 0.8333, 0.0679], ["N", 0.0, 0.0, 0.0679], ["N", 0.1667, 0.3333, 0.0679], ["N", 0.3333, 0.6667, 0.0679], ["N", 0.3333, 0.1667, 0.0679], ["N", 0.5, 0.5, 0.0679], ["N", 0.6667, 0.8333, 0.0679], ["N", 0.5, 0.0, 0.0679], ["N", 0.6667, 0.3333, 0.0679], ["N", 0.8333, 0.6667, 0.0679], ["N", 0.8333, 0.1667, 0.0679], ["Ga", 0.0, 0.5, 0.1089], ["Ga", 0.1667, 0.8333, 0.1089], ["Ga", 0.0, 0.0, 0.1089], ["Ga", 0.1667, 0.3333, 0.1089], ["Ga", 0.3333, 0.6667, 0.1089], ["Ga", 0.3333, 0.1667, 0.1089], ["Ga", 0.5, 0.5, 0.1089], ["Ga", 0.6667, 0.8333, 0.1089], ["Ga", 0.5, 0.0, 0.1089], ["Ga", 0.6667, 0.3333, 0.1089], ["Ga", 0.8333, 0.6667, 0.1089], ["Ga", 0.8333, 0.1667, 0.1089], ["N", 0.1667, 0.6667, 0.1223], ["N", 0.3333, 1.0, 0.1223], ["N", 0.1667, 0.1667, 0.1223], ["N", 0.3333, 0.5, 0.1223], ["N", 0.5, 0.8333, 0.1223], ["N", 0.5, 0.3333, 0.1223], ["N", 0.6667, 0.6667, 0.1223], ["N", 0.8333, 1.0, 0.1223], ["N", 0.6667, 0.1667, 0.1223], ["N", 0.8333, 0.5, 0.1223], ["N", 0.0, 0.8333, 0.1223], ["N", 1.0, 0.3333, 0.1223], ["Ga", 0.1667, 0.6667, 0.1633], ["Ga", 0.3333, 1.0, 0.1633], ["Ga", 0.1667, 0.1667, 0.1633], ["Ga", 0.3333, 0.5, 0.1633], ["Ga", 0.5, 0.8333, 0.1633], ["Ga", 0.5, 0.3333, 0.1633], ["Ga", 0.6667, 0.6667, 0.1633], ["Ga", 0.8333, 1.0, 0.1633], ["Ga", 0.6667, 0.1667, 0.1633], ["Ga", 0.8333, 0.5, 0.1633], ["Ga", 0.0, 0.8333, 0.1633], ["Ga", 1.0, 0.3333, 0.1633], ["N", 0.0, 0.5, 0.1767], ["N", 0.1667, 0.8333, 0.1767], ["N", 0.0, 0.0, 0.1767], ["N", 0.1667, 0.3333, 0.1767], ["N", 0.3333, 0.6667, 0.1767], ["N", 0.3333, 0.1667, 0.1767], ["N", 0.5, 0.5, 0.1767], ["N", 0.6667, 0.8333, 0.1767], ["N", 0.5, 0.0, 0.1767], ["N", 0.6667, 0.3333, 0.1767], ["N", 0.8333, 0.6667, 0.1767], ["N", 0.8333, 0.1667, 0.1767], ["Ga", 0.0, 0.5, 0.2178], ["Ga", 0.1667, 0.8333, 0.2178], ["Ga", 0.0, 0.0, 0.2178], ["Ga", 0.1667, 0.3333, 0.2178], ["Ga", 0.3333, 0.6667, 0.2178], ["Ga", 0.3333, 0.1667, 0.2178], ["Ga", 0.5, 0.5, 0.2178], ["Ga", 0.6667, 0.8333, 0.2178], ["Ga", 0.5, 0.0, 0.2178], ["Ga", 0.6667, 0.3333, 0.2178], ["Ga", 0.8333, 0.6667, 0.2178], ["Ga", 0.8333, 0.1667, 0.2178], ["N", 0.1667, 0.6667, 0.2312], ["N", 0.3333, 1.0, 0.2312], ["N", 0.1667, 0.1667, 0.2312], ["N", 0.3333, 0.5, 0.2312], ["N", 0.5, 0.8333, 0.2312], ["N", 0.5, 0.3333, 0.2312], ["N", 0.6667, 0.6667, 0.2312], ["N", 0.8333, 1.0, 0.2312], ["N", 0.6667, 0.1667, 0.2312], ["N", 0.8333, 0.5, 0.2312], ["N", 0.0, 0.8333, 0.2312], ["N", 1.0, 0.3333, 0.2312], ["H", 0.3333, 1.0, 0.2526], ["H", 0.1667, 0.1667, 0.2526], ["H", 0.3333, 0.5, 0.2526], ["H", 0.5, 0.8333, 0.2526], ["H", 0.6667, 0.6667, 0.2526], ["H", 0.6667, 0.1667, 0.2526], ["H", 0.8333, 0.5, 0.2526], ["H", 0.0, 0.8333, 0.2526], ["H", 1.0, 0.3333, 0.2526], ["O", 0.1923, 0.3943, 0.8394], ["O", 0.7858, 0.5928, 0.6891], ["O", 0.0299, 0.6774, 0.884], ["O", 0.9421, 0.5354, 0.7431], ["O", 0.6356, 0.6896, 0.6717], ["Ge", 0.1284, 0.9216, 0.772], ["O", 0.7878, 0.6288, 0.8779], ["O", 0.3349, 0.2189, 0.6344], ["O", 0.6284, 0.9848, 0.9727], ["Si", 0.0766, 0.6838, 0.7348], ["O", 0.7869, 0.6277, 0.633], ["O", 0.7148, 0.7958, 0.9494], ["O", 0.8768, 0.2723, 0.7495], ["Si", 0.9547, 0.2165, 0.7691], ["O", 0.1695, 0.5163, 0.6706], ["O", 0.9514, 0.8949, 0.678], ["Ge", 0.5686, 0.9581, 0.9384], ["O", 0.2614, 0.0856, 0.9137], ["O", 0.7494, 0.3317, 0.711], ["O", 0.3366, 0.7911, 0.6739], ["O", 0.1935, 0.5663, 0.8751], ["O", 0.5564, 0.3909, 0.811], ["O", 0.2422, 0.522, 0.931], ["Si", 0.567, 0.6666, 0.9384], ["O", 0.3113, 0.7371, 0.9675], ["Si", 0.7936, 0.7552, 0.7583], ["O", 0.2892, 0.3551, 0.786], ["Ge", 0.668, 0.9404, 0.8813], ["O", 0.9251, 0.3365, 0.9271], ["O", 0.1042, 0.1637, 0.6668], ["O", 0.7489, 0.5995, 0.768], ["O", 0.0134, 0.6961, 0.6633], ["O", 0.4949, 0.0036, 0.8298], ["Si", 0.6624, 0.0633, 0.8297], ["O", 0.2546, 0.811, 0.8562], ["O", 0.0437, 0.3286, 0.7938], ["O", 0.8167, 0.4215, 0.6584], ["O", 0.3852, 0.181, 0.9619], ["O", 0.9232, 0.797, 0.9178], ["Si", 0.6542, 0.6481, 0.8781], ["O", 0.7035, 0.804, 0.6227], ["O", 0.22, 0.8244, 0.6261], ["O", 0.4816, 0.7593, 0.9315], ["O", 0.8499, 0.4991, 0.8121], ["O", 0.2094, 0.9373, 0.6763], ["Si", 0.876, 0.4326, 0.9447], ["O", 0.3929, 0.2727, 0.8591], ["Si", 0.3181, 0.0433, 0.9423], ["Si", 0.2695, 0.6451, 0.6914], ["Si", 0.6825, 0.6452, 0.7004], ["O", 0.854, 0.0709, 0.784], ["O", 0.7356, 0.0902, 0.8609], ["Ge", 0.7064, 0.4587, 0.7897], ["O", 0.6919, 0.3408, 0.7639], ["O", 0.0098, 0.9927, 0.6261], ["Si", 0.4743, 0.2047, 0.6452], ["O", 0.2532, 0.7553, 0.9129], ["Si", 0.7944, 0.9294, 0.8017], ["O", 0.6146, 0.9913, 0.6225], ["Si", 0.4142, 0.9337, 0.8587], ["Si", 0.816, 0.3732, 0.7417], ["Si", 0.3017, 0.6834, 0.9362], ["Si", 0.966, 0.0172, 0.6566], ["Si", 0.0758, 0.0036, 0.8282], ["O", 0.488, 0.8601, 0.8758], ["O", 0.7443, 0.2158, 0.8156], ["Ge", 0.2309, 0.2407, 0.7565], ["O", 0.5582, 0.5362, 0.8546], ["Si", 0.1801, 0.5118, 0.637], ["O", 0.7061, 0.0082, 0.9154], ["Si", 0.1672, 0.3158, 0.8098], ["Si", 0.6491, 0.6614, 0.6388], ["Si", 0.8991, 0.6559, 0.9021], ["Si", 0.3889, 0.4582, 0.7048], ["Si", 0.0499, 0.8291, 0.684], ["O", 0.865, 0.2075, 0.6236], ["O", 0.4899, 0.5528, 0.9619], ["O", 0.6689, 0.3555, 0.8566], ["O", 0.1365, 0.0172, 0.8599], ["O", 0.426, 0.042, 0.6475], ["O", 0.111, 0.2781, 0.9587], ["O", 0.0322, 0.7773, 0.7159], ["O", 0.5849, 0.2631, 0.6205], ["O", 0.1829, 0.653, 0.7178], ["O", 0.7132, 0.8014, 0.7803], ["O", 0.3739, 0.5976, 0.705], ["Ge", 0.0917, 0.3542, 0.9284], ["O", 0.9568, 0.871, 0.7627], ["O", 0.0569, 0.1872, 0.7498], ["O", 0.7501, 0.7562, 0.7258], ["O", 0.0121, 0.5322, 0.9635], ["O", 0.8575, 0.683, 0.966], ["O", 0.1442, 0.9334, 0.8084], ["O", 0.9692, 0.969, 0.9619], ["O", 0.1558, 0.7855, 0.7616], ["O", 0.1913, 0.3613, 0.6283], ["O", 0.347, 0.3908, 0.6737], ["O", 0.55, 0.2827, 0.6741], ["Si", 0.1036, 0.4058, 0.8656], ["O", 0.8218, 0.0179, 0.6599], ["Si", 0.2425, 0.2801, 0.6515], ["O", 0.3243, 0.6343, 0.6248], ["Si", 0.8522, 0.5798, 0.6598], ["O", 0.12, 0.1562, 0.8167], ["O", 0.5484, 0.5099, 0.7128], ["O", 0.7399, 0.3329, 0.9635], ["O", 0.1004, 0.3106, 0.8925], ["O", 0.6704, 0.9293, 0.8192], ["Si", 0.296, 0.8905, 0.6552], ["Ge", 0.2982, 0.1133, 0.8777], ["Ge", 0.8112, 0.3676, 0.837], ["O", 0.4494, 0.0132, 0.9346], ["O", 0.8431, 0.5202, 0.9216], ["O", 0.9059, 0.9192, 0.823], ["O", 0.5762, 0.6054, 0.9086], ["O", 0.951, 0.3809, 0.856], ["O", 0.7094, 0.8132, 0.8731], ["O", 0.4208, 0.0587, 0.8767], ["Si", 0.7449, 0.0904, 0.6433], ["O", 0.1979, 0.9113, 0.9597], ["O", 0.6982, 0.1557, 0.6689], ["Si", 0.878, 0.8168, 0.9489], ["O", 0.5199, 0.5244, 0.6255], ["Si", 0.7049, 0.297, 0.6789], ["Si", 0.1834, 0.702, 0.8819], ["Si", 0.5447, 0.3861, 0.8456], ["O", 0.0435, 0.498, 0.6233], ["O", 0.3038, 0.3365, 0.7269], ["O", 0.2451, 0.0889, 0.7581]]}, "structure_after_r2scan": {"lattice_angstrom": [[9.567, 5.524, 0.0], [-9.567, 5.524, 0.0], [0.0, 0.0, 47.707]], "sites_fractional": [["Ga", 0.0061, 0.4987, 0.587], ["Ga", 0.1763, 0.8324, 0.5903], ["Ga", 0.9972, 0.9951, 0.5888], ["Ga", 0.17, 0.3337, 0.5866], ["Ga", 0.3344, 0.6659, 0.5876], ["Ga", 0.339, 0.1705, 0.5867], ["Ga", 0.5023, 0.5034, 0.5873], ["Ga", 0.668, 0.8353, 0.5883], ["Ga", 0.5202, 0.0035, 0.5912], ["Ga", 0.6609, 0.326, 0.5868], ["Ga", 0.832, 0.664, 0.5881], ["Ga", 0.8396, 0.1711, 0.5869], ["N", 0.1694, 0.6684, 0.5737], ["N", 0.3447, 0.0042, 0.5776], ["N", 0.1681, 0.1642, 0.5759], ["N", 0.3349, 0.4983, 0.5738], ["N", 0.5003, 0.8308, 0.5747], ["N", 0.4992, 0.3366, 0.5735], ["N", 0.6709, 0.666, 0.5735], ["N", 0.8357, 0.0001, 0.5745], ["N", 0.6724, 0.1682, 0.5732], ["N", 0.8332, 0.4966, 0.5768], ["N", 0.0042, 0.8292, 0.5767], ["N", 0.0069, 0.3339, 0.5731], ["Ga", 0.1675, 0.6674, 0.5336], ["Ga", 0.3357, 1.0, 0.5349], ["Ga", 0.1665, 0.1664, 0.5339], ["Ga", 0.3337, 0.5003, 0.5334], ["Ga", 0.5, 0.8331, 0.5341], ["Ga", 0.4998, 0.3344, 0.5331], ["Ga", 0.6672, 0.6668, 0.5334], ["Ga", 0.8332, 0.9997, 0.5339], ["Ga", 0.6668, 0.1659, 0.5334], ["Ga", 0.8333, 0.4996, 0.5342], ["Ga", 0.0008, 0.8323, 0.5346], ["Ga", 0.0006, 0.3332, 0.533], ["N", 0.0, 0.5, 0.5203], ["N", 0.1667, 0.8333, 0.5203], ["N", 0.0, 0.0, 0.5203], ["N", 0.1667, 0.3333, 0.5203], ["N", 0.3333, 0.6667, 0.5203], ["N", 0.3333, 0.1667, 0.5203], ["N", 0.5, 0.5, 0.5203], ["N", 0.6667, 0.8333, 0.5203], ["N", 0.5, 0.0, 0.5203], ["N", 0.6667, 0.3333, 0.5203], ["N", 0.8333, 0.6667, 0.5203], ["N", 0.8333, 0.1667, 0.5203], ["Ga", 0.0, 0.5, 0.4792], ["Ga", 0.1667, 0.8333, 0.4792], ["Ga", 0.0, 0.0, 0.4792], ["Ga", 0.1667, 0.3333, 0.4792], ["Ga", 0.3333, 0.6667, 0.4792], ["Ga", 0.3333, 0.1667, 0.4792], ["Ga", 0.5, 0.5, 0.4792], ["Ga", 0.6667, 0.8333, 0.4792], ["Ga", 0.5, 0.0, 0.4792], ["Ga", 0.6667, 0.3333, 0.4792], ["Ga", 0.8333, 0.6667, 0.4792], ["Ga", 0.8333, 0.1667, 0.4792], ["N", 0.1667, 0.6667, 0.4658], ["N", 0.3333, 1.0, 0.4658], ["N", 0.1667, 0.1667, 0.4658], ["N", 0.3333, 0.5, 0.4658], ["N", 0.5, 0.8333, 0.4658], ["N", 0.5, 0.3333, 0.4658], ["N", 0.6667, 0.6667, 0.4658], ["N", 0.8333, 1.0, 0.4658], ["N", 0.6667, 0.1667, 0.4658], ["N", 0.8333, 0.5, 0.4658], ["N", 0.0, 0.8333, 0.4658], ["N", 1.0, 0.3333, 0.4658], ["Ga", 0.1667, 0.6667, 0.4248], ["Ga", 0.3333, 1.0, 0.4248], ["Ga", 0.1667, 0.1667, 0.4248], ["Ga", 0.3333, 0.5, 0.4248], ["Ga", 0.5, 0.8333, 0.4248], ["Ga", 0.5, 0.3333, 0.4248], ["Ga", 0.6667, 0.6667, 0.4248], ["Ga", 0.8333, 1.0, 0.4248], ["Ga", 0.6667, 0.1667, 0.4248], ["Ga", 0.8333, 0.5, 0.4248], ["Ga", 0.0, 0.8333, 0.4248], ["Ga", 1.0, 0.3333, 0.4248], ["N", 0.0, 0.5, 0.4114], ["N", 0.1667, 0.8333, 0.4114], ["N", 0.0, 0.0, 0.4114], ["N", 0.1667, 0.3333, 0.4114], ["N", 0.3333, 0.6667, 0.4114], ["N", 0.3333, 0.1667, 0.4114], ["N", 0.5, 0.5, 0.4114], ["N", 0.6667, 0.8333, 0.4114], ["N", 0.5, 0.0, 0.4114], ["N", 0.6667, 0.3333, 0.4114], ["N", 0.8333, 0.6667, 0.4114], ["N", 0.8333, 0.1667, 0.4114], ["Ga", 0.0, 0.5, 0.3704], ["Ga", 0.1667, 0.8333, 0.3704], ["Ga", 0.0, 0.0, 0.3704], ["Ga", 0.1667, 0.3333, 0.3704], ["Ga", 0.3333, 0.6667, 0.3704], ["Ga", 0.3333, 0.1667, 0.3704], ["Ga", 0.5, 0.5, 0.3704], ["Ga", 0.6667, 0.8333, 0.3704], ["Ga", 0.5, 0.0, 0.3704], ["Ga", 0.6667, 0.3333, 0.3704], ["Ga", 0.8333, 0.6667, 0.3704], ["Ga", 0.8333, 0.1667, 0.3704], ["N", 0.1667, 0.6667, 0.3569], ["N", 0.3333, 1.0, 0.3569], ["N", 0.1667, 0.1667, 0.3569], ["N", 0.3333, 0.5, 0.3569], ["N", 0.5, 0.8333, 0.3569], ["N", 0.5, 0.3333, 0.3569], ["N", 0.6667, 0.6667, 0.3569], ["N", 0.8333, 1.0, 0.3569], ["N", 0.6667, 0.1667, 0.3569], ["N", 0.8333, 0.5, 0.3569], ["N", 0.0, 0.8333, 0.3569], ["N", 1.0, 0.3333, 0.3569], ["H", 0.3333, 1.0, 0.3356], ["H", 0.1667, 0.1667, 0.3356], ["H", 0.3333, 0.5, 0.3356], ["H", 0.5, 0.8333, 0.3356], ["H", 0.6667, 0.6667, 0.3356], ["H", 0.6667, 0.1667, 0.3356], ["H", 0.8333, 0.5, 0.3356], ["H", 0.0, 0.8333, 0.3356], ["H", 1.0, 0.3333, 0.3356], ["Ga", 0.9985, 0.509, 0.0011], ["Ga", 0.1711, 0.8414, 0.9966], ["Ga", 0.0008, 0.9988, 0.9984], ["Ga", 0.1579, 0.3275, 0.9964], ["Ga", 0.323, 0.6674, 0.0018], ["Ga", 0.3393, 0.1704, 0.9986], ["Ga", 0.4974, 0.5083, 0.999], ["Ga", 0.6636, 0.8415, 0.0014], ["Ga", 0.5065, 0.9976, 0.0022], ["Ga", 0.6711, 0.3383, 0.9991], ["Ga", 0.8358, 0.6705, 0.0032], ["Ga", 0.8298, 0.1706, 0.0043], ["N", 0.1613, 0.6736, 0.0147], ["N", 0.3405, 0.0029, 0.0128], ["N", 0.1676, 0.1671, 0.0115], ["N", 0.3229, 0.4966, 0.0119], ["N", 0.4945, 0.8263, 0.0156], ["N", 0.504, 0.3426, 0.0117], ["N", 0.6648, 0.6739, 0.0133], ["N", 0.8337, 0.0044, 0.0131], ["N", 0.6648, 0.17, 0.0149], ["N", 0.8306, 0.5018, 0.0151], ["N", 0.0061, 0.839, 0.014], ["N", 0.9986, 0.337, 0.0128], ["Ga", 0.1655, 0.6686, 0.0546], ["Ga", 0.3332, 0.9995, 0.0538], ["Ga", 0.1669, 0.1668, 0.0531], ["Ga", 0.3312, 0.4989, 0.0535], ["Ga", 0.4991, 0.832, 0.0556], ["Ga", 0.5009, 0.3347, 0.0533], ["Ga", 0.6659, 0.6671, 0.0544], ["Ga", 0.8341, 0.9998, 0.0547], ["Ga", 0.6657, 0.1676, 0.0554], ["Ga", 0.8329, 0.4998, 0.055], ["Ga", 0.0024, 0.8347, 0.0542], ["Ga", 0.0015, 0.3351, 0.0543], ["N", 0.0, 0.5, 0.0679], ["N", 0.1667, 0.8333, 0.0679], ["N", 0.0, 0.0, 0.0679], ["N", 0.1667, 0.3333, 0.0679], ["N", 0.3333, 0.6667, 0.0679], ["N", 0.3333, 0.1667, 0.0679], ["N", 0.5, 0.5, 0.0679], ["N", 0.6667, 0.8333, 0.0679], ["N", 0.5, 0.0, 0.0679], ["N", 0.6667, 0.3333, 0.0679], ["N", 0.8333, 0.6667, 0.0679], ["N", 0.8333, 0.1667, 0.0679], ["Ga", 0.0, 0.5, 0.1089], ["Ga", 0.1667, 0.8333, 0.1089], ["Ga", 0.0, 0.0, 0.1089], ["Ga", 0.1667, 0.3333, 0.1089], ["Ga", 0.3333, 0.6667, 0.1089], ["Ga", 0.3333, 0.1667, 0.1089], ["Ga", 0.5, 0.5, 0.1089], ["Ga", 0.6667, 0.8333, 0.1089], ["Ga", 0.5, 0.0, 0.1089], ["Ga", 0.6667, 0.3333, 0.1089], ["Ga", 0.8333, 0.6667, 0.1089], ["Ga", 0.8333, 0.1667, 0.1089], ["N", 0.1667, 0.6667, 0.1223], ["N", 0.3333, 1.0, 0.1223], ["N", 0.1667, 0.1667, 0.1223], ["N", 0.3333, 0.5, 0.1223], ["N", 0.5, 0.8333, 0.1223], ["N", 0.5, 0.3333, 0.1223], ["N", 0.6667, 0.6667, 0.1223], ["N", 0.8333, 1.0, 0.1223], ["N", 0.6667, 0.1667, 0.1223], ["N", 0.8333, 0.5, 0.1223], ["N", 0.0, 0.8333, 0.1223], ["N", 1.0, 0.3333, 0.1223], ["Ga", 0.1667, 0.6667, 0.1633], ["Ga", 0.3333, 1.0, 0.1633], ["Ga", 0.1667, 0.1667, 0.1633], ["Ga", 0.3333, 0.5, 0.1633], ["Ga", 0.5, 0.8333, 0.1633], ["Ga", 0.5, 0.3333, 0.1633], ["Ga", 0.6667, 0.6667, 0.1633], ["Ga", 0.8333, 1.0, 0.1633], ["Ga", 0.6667, 0.1667, 0.1633], ["Ga", 0.8333, 0.5, 0.1633], ["Ga", 0.0, 0.8333, 0.1633], ["Ga", 1.0, 0.3333, 0.1633], ["N", 0.0, 0.5, 0.1767], ["N", 0.1667, 0.8333, 0.1767], ["N", 0.0, 0.0, 0.1767], ["N", 0.1667, 0.3333, 0.1767], ["N", 0.3333, 0.6667, 0.1767], ["N", 0.3333, 0.1667, 0.1767], ["N", 0.5, 0.5, 0.1767], ["N", 0.6667, 0.8333, 0.1767], ["N", 0.5, 0.0, 0.1767], ["N", 0.6667, 0.3333, 0.1767], ["N", 0.8333, 0.6667, 0.1767], ["N", 0.8333, 0.1667, 0.1767], ["Ga", 0.0, 0.5, 0.2178], ["Ga", 0.1667, 0.8333, 0.2178], ["Ga", 0.0, 0.0, 0.2178], ["Ga", 0.1667, 0.3333, 0.2178], ["Ga", 0.3333, 0.6667, 0.2178], ["Ga", 0.3333, 0.1667, 0.2178], ["Ga", 0.5, 0.5, 0.2178], ["Ga", 0.6667, 0.8333, 0.2178], ["Ga", 0.5, 0.0, 0.2178], ["Ga", 0.6667, 0.3333, 0.2178], ["Ga", 0.8333, 0.6667, 0.2178], ["Ga", 0.8333, 0.1667, 0.2178], ["N", 0.1667, 0.6667, 0.2312], ["N", 0.3333, 1.0, 0.2312], ["N", 0.1667, 0.1667, 0.2312], ["N", 0.3333, 0.5, 0.2312], ["N", 0.5, 0.8333, 0.2312], ["N", 0.5, 0.3333, 0.2312], ["N", 0.6667, 0.6667, 0.2312], ["N", 0.8333, 1.0, 0.2312], ["N", 0.6667, 0.1667, 0.2312], ["N", 0.8333, 0.5, 0.2312], ["N", 0.0, 0.8333, 0.2312], ["N", 1.0, 0.3333, 0.2312], ["H", 0.3333, 1.0, 0.2526], ["H", 0.1667, 0.1667, 0.2526], ["H", 0.3333, 0.5, 0.2526], ["H", 0.5, 0.8333, 0.2526], ["H", 0.6667, 0.6667, 0.2526], ["H", 0.6667, 0.1667, 0.2526], ["H", 0.8333, 0.5, 0.2526], ["H", 0.0, 0.8333, 0.2526], ["H", 1.0, 0.3333, 0.2526], ["O", 0.17, 0.3731, 0.8406], ["O", 0.7776, 0.5798, 0.6899], ["O", 0.0068, 0.6591, 0.8835], ["O", 0.9342, 0.5248, 0.7434], ["O", 0.6295, 0.6782, 0.6723], ["Ge", 0.1144, 0.9087, 0.7732], ["O", 0.7651, 0.6133, 0.8782], ["O", 0.3299, 0.2127, 0.6351], ["O", 0.614, 0.9786, 0.9717], ["Si", 0.0683, 0.6743, 0.7356], ["O", 0.7829, 0.62, 0.6341], ["O", 0.701, 0.7869, 0.9473], ["O", 0.8652, 0.2595, 0.7493], ["Si", 0.9406, 0.2023, 0.7692], ["O", 0.1667, 0.5102, 0.671], ["O", 0.9477, 0.8877, 0.6782], ["Ge", 0.5503, 0.9476, 0.9378], ["O", 0.245, 0.0775, 0.9137], ["O", 0.7404, 0.3221, 0.7113], ["O", 0.3322, 0.7831, 0.6745], ["O", 0.1673, 0.5438, 0.876], ["O", 0.5427, 0.3739, 0.8111], ["O", 0.2287, 0.5095, 0.9311], ["Si", 0.5511, 0.6569, 0.9377], ["O", 0.2995, 0.7273, 0.967], ["Si", 0.7826, 0.7426, 0.759], ["O", 0.2729, 0.3388, 0.7877], ["Ge", 0.6422, 0.9214, 0.8805], ["O", 0.9134, 0.3299, 0.9272], ["O", 0.0996, 0.1568, 0.6672], ["O", 0.7425, 0.5897, 0.7698], ["O", 0.008, 0.6865, 0.6647], ["O", 0.4674, 0.9835, 0.8291], ["Si", 0.635, 0.0447, 0.8287], ["O", 0.2285, 0.7848, 0.8552], ["O", 0.0268, 0.314, 0.7941], ["O", 0.8123, 0.4129, 0.6589], ["O", 0.3733, 0.1746, 0.9615], ["O", 0.9095, 0.7862, 0.9173], ["Si", 0.6295, 0.6293, 0.8778], ["O", 0.6988, 0.7959, 0.6234], ["O", 0.2122, 0.8177, 0.6269], ["O", 0.4651, 0.7486, 0.9307], ["O", 0.8345, 0.4828, 0.8143], ["O", 0.205, 0.9283, 0.6776], ["Si", 0.8638, 0.4254, 0.9448], ["O", 0.3702, 0.2514, 0.8578], ["Si", 0.3036, 0.0363, 0.9421], ["Si", 0.2641, 0.6374, 0.6923], ["Si", 0.6741, 0.6319, 0.7011], ["O", 0.8368, 0.0567, 0.7837], ["O", 0.7087, 0.0696, 0.8597], ["Ge", 0.6964, 0.4456, 0.7908], ["O", 0.6841, 0.3318, 0.7643], ["O", 0.0058, 0.9861, 0.6262], ["Si", 0.4685, 0.1966, 0.6453], ["O", 0.2319, 0.7387, 0.9125], ["Si", 0.7728, 0.9145, 0.8013], ["O", 0.6123, 0.9861, 0.6226], ["Si", 0.3861, 0.9107, 0.8577], ["Si", 0.8072, 0.3632, 0.742], ["Si", 0.285, 0.6709, 0.9359], ["Si", 0.9625, 0.01, 0.6569], ["Si", 0.0498, 0.9852, 0.8288], ["O", 0.4626, 0.8406, 0.8751], ["O", 0.7172, 0.1995, 0.8157], ["Ge", 0.2184, 0.2276, 0.7578], ["O", 0.5349, 0.5153, 0.8545], ["Si", 0.1786, 0.507, 0.6374], ["O", 0.6843, 0.9954, 0.914], ["Si", 0.1473, 0.2985, 0.8106], ["Si", 0.6456, 0.653, 0.6394], ["Si", 0.8789, 0.6425, 0.9019], ["Si", 0.3801, 0.4474, 0.7064], ["Si", 0.0447, 0.821, 0.685], ["O", 0.8622, 0.2019, 0.6241], ["O", 0.4789, 0.5481, 0.9622], ["O", 0.6462, 0.3357, 0.8578], ["O", 0.1093, 0.0009, 0.8607], ["O", 0.42, 0.0341, 0.6479], ["O", 0.0956, 0.2694, 0.9598], ["O", 0.024, 0.7688, 0.7169], ["O", 0.5778, 0.2542, 0.6203], ["O", 0.1756, 0.6455, 0.7183], ["O", 0.6961, 0.7871, 0.7796], ["O", 0.3657, 0.5874, 0.7065], ["Ge", 0.0774, 0.3422, 0.929], ["O", 0.9442, 0.8612, 0.7637], ["O", 0.0452, 0.174, 0.7504], ["O", 0.7421, 0.7426, 0.7263], ["O", 0.0009, 0.5274, 0.9633], ["O", 0.8414, 0.6747, 0.9658], ["O", 0.1214, 0.9158, 0.8098], ["O", 0.9538, 0.9591, 0.9617], ["O", 0.1437, 0.7737, 0.7628], ["O", 0.1903, 0.3568, 0.6288], ["O", 0.3404, 0.3821, 0.675], ["O", 0.5454, 0.2752, 0.674], ["Si", 0.0804, 0.3829, 0.8667], ["O", 0.8184, 0.011, 0.6602], ["Si", 0.2385, 0.2742, 0.6522], ["O", 0.3219, 0.6304, 0.625], ["Si", 0.847, 0.5709, 0.6607], ["O", 0.0947, 0.1371, 0.8167], ["O", 0.5398, 0.4978, 0.7138], ["O", 0.7298, 0.3256, 0.9639], ["O", 0.0823, 0.2909, 0.8936], ["O", 0.6446, 0.9131, 0.8174], ["Si", 0.2906, 0.8826, 0.656], ["Ge", 0.2737, 0.0956, 0.8775], ["Ge", 0.7884, 0.3464, 0.8385], ["O", 0.4323, 0.0036, 0.9335], ["O", 0.8251, 0.5091, 0.922], ["O", 0.88, 0.9019, 0.8234], ["O", 0.5523, 0.5882, 0.9083], ["O", 0.9257, 0.3531, 0.8573], ["O", 0.6827, 0.7936, 0.8723], ["O", 0.389, 0.0328, 0.876], ["Si", 0.7418, 0.0838, 0.6436], ["O", 0.1857, 0.905, 0.9599], ["O", 0.6934, 0.1475, 0.6692], ["Si", 0.8628, 0.8075, 0.9483], ["O", 0.5168, 0.5171, 0.6256], ["Si", 0.6991, 0.2882, 0.6792], ["Si", 0.1594, 0.6813, 0.8817], ["Si", 0.524, 0.3663, 0.8455], ["O", 0.0415, 0.4928, 0.6236], ["O", 0.295, 0.3255, 0.7284], ["O", 0.2331, 0.0763, 0.76]]}, "definitions": "The barrier for holes is the channel's valence edge less the insulator's, and that for electrons is the insulator's conduction edge less the channel's. By our own rule, the glass's valence edge passes over one filled level for every 20 anions, which in oxides usually puts it 0.2 to 0.7 eV under the highest, and with nitrogen can put it further. Its conduction edge passes over up to as many empty levels that are spread over fewer than ten atoms.", "run_times": ["r²SCAN and HSE06 on the channel's crystal (4 atoms): 11 s on 16 vCPUs (Intel Xeon).", "melt, quench and vibrations of the glass with PET-MAD, 6 runs (120 atoms): 2,476 to 2,564 s each on 4 vCPUs (AMD EPYC).", "r²SCAN relaxation of the glass in the DFT code, 5 runs (120 atoms): 98 to 581 s each on 16 vCPUs (AMD EPYC, Intel Xeon).", "levels of the glass in the DFT code, once with HSE06 and twice with dielectric-dependent PBE0, 5 runs (120 atoms): 268 to 457 s each on 16 vCPUs (AMD EPYC, Intel Xeon).", "r²SCAN relaxation of the glass in the DFT code, with no result: 325 s on 16 vCPUs (AMD EPYC).", "melt and quench of the insulator on the channel with PET-MAD, 10 runs (297 atoms): 1,249 to 1,980 s each on 16 vCPUs (AMD EPYC).", "r²SCAN relaxation of the stack in the DFT code, 10 runs (387 atoms): 276 to 650 s each on 16 vCPUs (AMD EPYC, Intel Xeon)."]}